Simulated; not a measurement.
{"formula": "Ba3AlS4Br", "space_group": "Pnma", "property": "orbital make-up of the electronic states", "method": {"name": "r²SCAN+rVV10, with Löwdin's projections of the states", "program": "our DFT code", "known_error": "In our tests on 61 crystals, our DFT code and VASP agreed within 0.05 eV on a centre and 1 point on a share nine times in ten, but another choice of orbitals often changes a share by 10 to 60% of itself, and typically moves a centre by 0.1 eV, or by 0.3 for an early metal's d and 0.7 for a metal's p."}, "notes": ["Our DFT code projects the states on free atoms' orbitals, made orthogonal by Löwdin's method, and our own script averages over energy, so counts and shares are approximate.", "A shell's centre is the mean energy of the middle 80% of its filled states, over all its element's atoms, and its marks are the means around their 10% and 90% points. Its count includes its share of the bonds, so a formally empty shell has one too.", "Energies are from the valence-band top, and states are counted down to −17 eV. A shell may have gaps between its marks, so its centre is a mean and needn't be a level. Weight in a distant band can pull a mark far out, and the centre too.", "The shares of the highest filled and the lowest empty state are means over any states that are degenerate with them. Those within 0.3 eV can differ, since a flatter band nearby can outweigh that state.", "The rest of the states lies in shells that aren't named, such as most elements' outer s, or in no orbital, as between the atoms. Most metals' empty p shells aren't projected on, so their neighbours' counts and shares take in part of that weight.", "The empty d shell of Ba is projected on for the shares, and not for the counts.", "The d shell of Ba is wide enough to take in part of the neighbours' states, so its weight in the filled states can be too high.", "These states are calculated without spin–orbit coupling, which would split Ba 5p and Br 4p.", "The remaining notes are on the crystal's structure and ground state.", "The gap in r²SCAN+rVV10 is typically 20 to 30% too narrow, by our tests."], "values": {"filled_shells": {"Ba 5p": {"electrons_per_atom": 6.0, "centre_eV": -11.99, "lower_mark_eV": -12.6, "upper_mark_eV": -10.9}, "Al 3p": {"electrons_per_atom": 1.8, "centre_eV": null, "lower_mark_eV": null, "upper_mark_eV": -2.0}, "S 3p": {"electrons_per_atom": 5.2, "centre_eV": -1.36, "lower_mark_eV": -3.3, "upper_mark_eV": -0.4}, "Br 4p": {"electrons_per_atom": 5.8, "centre_eV": -2.81, "lower_mark_eV": -3.2, "upper_mark_eV": -1.8}}, "shares_within_0.3_eV_of_the_valence_band_top_percent": {"S 3p": 90, "Ba 5d": 5, "Br 4p": 2, "the rest": 2}, "shares_within_0.3_eV_of_the_conduction_band_bottom_percent": {"Ba 5d": 81, "S 3p": 4, "Al 3p": 1, "the rest": 13}, "shares_of_the_highest_filled_state_percent": {"S 3p": 93, "Ba 5d": 4, "Br 4p": 1, "the rest": 2}, "shares_of_the_lowest_empty_state_percent": {"Ba 5d": 84, "S 3p": 3, "the rest": 13}}, "structure": {"cell": {"a": 12.35, "b": 9.621, "c": 8.473}, "sites": [["Ba", "4c", 0.0261, 0.25, 0.0864], ["Ba", "8d", 0.164, 0.0213, 0.5897], ["Al", "4c", 0.3945, 0.25, 0.8102], ["S", "4c", 0.2167, 0.25, 0.8621], ["S", "4c", 0.4915, 0.25, 0.0338], ["S", "8d", 0.0714, 0.5514, 0.1881], ["Br", "4c", 0.2673, 0.25, 0.33]], "relaxed_in": "r²SCAN+rVV10", "starting_structure": "a measured one from the Crystallography Open Database"}, "ground_state": {"method": "r²SCAN+rVV10", "program": "our DFT code", "energy_above_hull_meV_per_atom": 0, "magnetic_order": "none"}, "notes_on_the_results": {"notes": ["Part of Al 3p lies far down, among the s bands, which pull its lower mark down to −12.4 eV, and can pull its centre too, which comes out at −6.25 eV, so neither is given as a value.", "The highest energy at which Ba 5p holds most of the states is −11.32 eV, with no empty range between that and the next filled states."]}, "run_times": {"this_property": ["Our DFT code, r²SCAN+rVV10 single point with density of states, 2 runs (36 atoms, 3×3×3 k-mesh, 210-point k-mesh for the density of states): 2.1 to 3.9 min each on 16 vCPUs.", "Of these, the runs added for the analysis of the shells (methods run: r²SCAN+rVV10) used 63 vCPU-minutes.", "Of these, the runs added for the analysis of the band edges (methods run: r²SCAN+rVV10) used 33 vCPU-minutes.", "A calculation may also rest on runs that weren't added for it."]}}